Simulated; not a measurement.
{"formula": "V2MoPt8", "space_group": "C2/m", "property": "magnetic ground state among collinear orders", "method": {"name": "r²SCAN", "program": "dft", "known_error": "On metals of V to Ni other than oxides and halides in our tests, it told rightly whether a magnet has a net moment or is an antiferromagnet in 82 of 96, made strong magnets' net moments 14% too large on average, and gave moments to 13 of 22 that have no magnetic order. Its competing phases and elements may have used any of our builds. Put on one zero, their energies agreed within 0.13 meV per atom in nine of ten, but about one magnetic run in fifty ended in another state."}, "notes": ["The moments are spins alone, and a site's is that within a sphere whose radius is about 0.4 of its atom's shortest bond.", "A label such as Pt1 counts that element's sites, in the structure's order.", "The values with spin–orbit coupling rest on a further run, with no atom moved and the spins started along c. All the others leave it out.", "Plain r²SCAN's moments in the antiferromagnetic metals that we tested were about right where the measured ones are large, but 1 to 2 μB too high where those are about 2 μB or less. Plain r²SCAN also gives moments, small or large, to many metals that have no magnetic order."], "caution": "Some of these results are doubtful; see the notes after them.", "values": {"magnetic_order": "antiferromagnetic", "kind_of_order_is_decided_in_this_method": true, "net_moment_μB_per_formula_unit": 0.0, "site_moments_μB": {"V": [1.29, -1.29], "Pt1": [0.03, -0.03], "Pt2": [0.06, -0.06], "Pt3": [0.04, -0.04]}, "with_spin_orbit": {"sizes_of_spin_moments_μB": {"V": 1.25}}, "without_it_on_the_same_k_points": {"sizes_of_spin_moments_μB": {"V": 1.28}}, "list_of_orders": [{"order": "the ground state's order (spins opposed in none of the V–V pairs at 2.89 Å, none at 4.74 Å and all at 5.96 Å)", "energy_meV_per_magnetic_atom": -5.1}, {"order": "spins opposed in none of the V–V pairs at 2.89 Å, all at 4.74 Å and all at 5.96 Å", "energy_meV_per_magnetic_atom": -0.3}, {"order": "parallel spins", "energy_meV_per_magnetic_atom": 0}, {"order": "spins opposed in none of the V–V pairs at 2.89 Å, all at 4.74 Å and none at 5.96 Å", "energy_meV_per_magnetic_atom": 6.8}, {"order": "spins opposed in all of the V–V pairs at 2.89 Å, all at 4.74 Å and none at 5.96 Å", "energy_meV_per_magnetic_atom": 34}]}, "structure": {"cell": {"a": 14.083, "b": 3.9, "c": 6.23, "beta": 106.55}, "sites": [["V", "4i", 0.2792, 0, 0.3597], ["Mo", "2a", 0, 0, 0], ["Pt", "4i", 0.1008, 0, 0.4494], ["Pt", "4i", 0.1816, 0, 0.914], ["Pt", "4i", 0.3611, 0, 0.8099], ["Pt", "4i", 0.4544, 0, 0.2687]], "relaxed_in": "r²SCAN", "starting_structure": "a calculated one from the Alexandria database"}, "ground_state": {"method": "r²SCAN", "program": "dft", "energy_above_hull_meV_per_atom": 50}, "notes_on_the_results": {"notes": ["By their coarse meshes of k-points, the list's energies can be several meV off.", "Spins are parallel out to 4.74 Å, and opposed in all of the V–V pairs at 5.96 Å and in none at 6.23 Å. The spins form alternating (012) layers, 1.2 Å apart.", "This is the lowest state found from 14 collinear starts. The list's distances and energies, per V, are from rougher runs with fewer k-points, on the structure relaxed from parallel spins. With the full k-points, and relaxed only where that promised a gain, this state lies 5.2 meV per V below parallel spins. Relaxing this order promised next to no gain, so its structure is the one to which the parallel start relaxed. The list leaves out further states, from +12.2 up."]}}